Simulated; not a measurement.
{"formula": "Cs3VCl6", "space_group": "P2_1/c", "property": "effective masses", "method": {"name": "r²SCAN+U+rVV10 without spin–orbit coupling or phonons, as the bare bands' conductivity masses, averaged over each edge's carriers at 300 K", "program": "The DFT code and BoltzTraP2 26.3.1"}, "notes": ["A carrier's mass is the harmonic mean over directions.", "The distance to the next band is the least at one k-point, among the states within 0.1 eV of the edge.", "A density-of-states mass is that of one band with both spins which would hold as many carriers.", "Spin–orbit coupling splits a degenerate valence top, and can make the holes' density-of-states mass lighter.", "The moments are held in their order, which a real crystal may have lost at 300 K. Another order, even of nearly the same energy, can halve or double a heavy mass.", "Values are capped at 50 mₑ. A heavier mass is only rough, and the interpolation's noise can make it far too light.", "These masses can depend strongly on the U, and with the same U two codes differed by a quarter in one of our tests. Real carriers in such a crystal may hop as small polarons, which are left out.", "Coordinates of k are in the reciprocal axes of the conventional cell.", "The remaining notes are on the crystal's structure and ground state.", "In our tests on five chlorides and bromides, the gap in r²SCAN with a U was up to 1.5 eV too narrow.", "r²SCAN+U+rVV10 can choose the wrong magnetic order, or give one to a crystal that really has none."], "caution": "Some of these results are doubtful; see the notes after them.", "values": {"electron_mass_mₑ": "over 50", "electron_masses_by_direction_mₑ": {"along b": "over 50", "at 9° from a": "over 50", "at 9° from the normal to the ab plane": "over 50"}, "electron_density_of_states_mass_mₑ": 11, "effective_density_of_conduction_states_at_300_K_per_cm3": 8.9e+20, "conduction_bottom_at": "Γ", "distance_to_the_next_conduction_band_of_its_spin_eV": 0.0, "distance_to_the_conduction_bottom_of_the_other_spin_eV": 1.18, "hole_mass_mₑ": 28, "hole_masses_by_direction_mₑ": {"at 8° from a": 16, "along b": 41, "at 8° from the normal to the ab plane": "over 50"}, "hole_density_of_states_mass_mₑ": 12, "effective_density_of_valence_states_at_300_K_per_cm3": 1.1e+21, "valence_top_at": "zone-boundary point k = (0.5, 0.5, −0.5)", "distance_to_the_next_valence_band_of_its_spin_eV": 0.0, "distance_to_the_valence_top_of_the_other_spin_eV": 0.93}, "structure": {"cell": {"a": 7.534, "b": 8.071, "c": 13.462, "beta": 124.22}, "sites": [["Cs", "2a", 0, 0, 0], ["Cs", "4e", 0.2744, 0.0614, 0.7526], ["V", "2d", 0.5, 0, 0.5], ["Cl", "4e", 0.2233, 0.02, 0.2898], ["Cl", "4e", 0.2631, 0.6553, 0.0306], ["Cl", "4e", 0.3803, 0.2541, 0.537]], "relaxed_in": "r²SCAN+U+rVV10 (U = 1 eV on V)", "starting_structure": "a calculated one from the Alexandria database"}, "ground_state": {"method": "r²SCAN+U+rVV10", "program": "dft", "energy_above_hull_meV_per_atom": 38, "magnetic_order": "ferromagnetic", "kind_of_order_is_decided_in_this_method": false}, "notes_on_the_results": {"notes": ["Electrons, whose edge lies at Γ: 66 mₑ along b, 67 at 9° from a and 110 at 9° from the normal to the ab plane, with a harmonic mean of 76. Their density-of-states mass, that of one band with both spins which would hold as many carriers as all their valleys do, is 10.8 mₑ. At the edge's own wavevector, the next band of its spin lies 0.04 eV higher. Among the states within 0.1 eV of the edge, that vertical distance falls to zero. The other spin's edge lies about 1.18 eV higher.", "Holes, whose edge lies at the zone-boundary point k = (0.5, 0.5, −0.5): 16.3 mₑ at 8° from a, 41.1 along b and 51 at 8° from the normal to the ab plane, with a harmonic mean of 28.5. Their density-of-states mass, that of one band with both spins which would hold as many carriers as all their valleys do, is 12.3 mₑ. Two bands of one spin meet at the edge, to within 5 meV. The other spin's edge lies about 0.93 eV lower.", "The gap of these bands, 1.66 eV, is well under HSE06's, 3.13, but HSE06 can overstate the gaps of such compounds, so either may be the nearer.", "A check of the slopes at some points suggests that the interpolation makes the electrons about 12% too heavy.", "The remaining notes are on the crystal's structure and ground state.", "The crystal lies 38 meV per atom above another structure of this formula, one built by analogy with a form of Cs₃ErCl₆, in space group C2/c.", "The magnetic order is undecided, since the lowest states are too close to rank with confidence. The spins lie 7.5 Å or more apart and hardly couple, so they would be paramagnetic at all but the lowest temperatures."], "on_the_method": {"known_error": "We have no test on magnets or on bands as narrow as its electrons' and holes', whose masses depend strongly on the functional and the U, and whose real carriers often hop as small polarons."}}, "run_times": {"this_property": ["r²SCAN+U+rVV10 single point with band energies, 4 runs (20 atoms, 60 k-points, spin-polarised): from 71 s (bands at 30 k-points) to 3.7 min (bands at 320 k-points) on 16 vCPUs (Intel Xeon), summing to 9.0 min.", "BoltzTraP2, band interpolation and Boltzmann transport (20 atoms, 6 bands, 89 irreducible k-points): 3 s on 4 vCPUs (AMD EPYC).", "Together these used 2.4 vCPU-hours."]}}